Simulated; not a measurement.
{"material": "amorphous SiO₂/largely crystalline HfO₂ with an oxide layer of Al, at 3.6×10¹⁴ cations/cm²", "family": "thinner and thicker dipole layers between amorphous silica and largely crystalline hafnia", "design": {"dopant": "Al", "codopant": null, "share": 50, "cations": 4}, "added_cations_1e14_per_cm2": {"Al": 3.63}, "method": "Learned potentials made this structure. NEP89 quenched the two films, and PET-MAD relaxed them, and then, with every mass set to 25 u, melted the middle of the stack at 5000 K, held it at 3200 K for 4.5 ps, cooled it to 1400 K in 9 ps and then to 100 K, and relaxed it. r²SCAN at 500 eV (PAW, Γ point, dipole correction) then relaxed it for up to 12 steps, towards 0.12 eV/Å. Atoms tagged 0 stayed where the potentials put them, and those tagged 2 moved as one body. The undoped stacks' and crystalline oxides' values were calculated beforehand in the DFT code, with the same PAW files. A threshold shift is the vacuum step of a blank, which is the same stack with a layer of HfO₂, less this stack's. The blank's layer has as many cations as this one. What HSE06 adds to the blank is taken from a blank with eight. No cell was tested for whether bonds still join the silica to the hafnia.", "check_against_measurements": "At this dose the method failed its check. With La, Al and Y, mean shifts from the blank were 0.165 V off, where predicting no shift gives 0.166, though the three came out in the measured order. From the stack with no layer, which wasn't the check's zero, they were 0.05 V off. The measured values were interpolated or scaled from other doses, and the other elements and quantities are unchecked at this one. Measured with Al alone, in other stacks: +40 mV for each 10¹⁴/cm² (Suarez-Segovia et al., IEEE Electron Device Letters), and +0.12 V for 0.56 nm of its oxide (Zheng et al., IEEE Transactions on Electron Devices, 2022).", "limits": "There is no silicon channel, gate metal or fixed charge, and the layer was put at the interface by hand. The potentials have no explicit long-range electrostatics. PET-MAD's energies favour large dipoles more than r²SCAN's do, so it probably exaggerates differences between layers. The slab's free faces can set its gap. The melt's height is fixed by an assumed volume for each oxide, which the added thickness mostly repeats.", "note": "This is one small glass. Its step scatters from glass to glass by 0.6 to 1.2 V, depending on the layer, so only the mean of many is a prediction. A state's shares are as the DFT code divides it among the atoms, and another division would give other shares.", "zero_of_the_shifts": "The blank only adds HfO₂ to HfO₂, which should shift nothing, yet its vacuum step lies 0.21 ± 0.05 V from that of the stack with no layer, for an unknown cause. So the zero of these shifts is unsure by about that much, and those from the blank were mostly more negative than the measured ones.", "threshold_shift_of_all_cells_V": {"mean": 0.254, "standard_error": 0.081, "cells": 128, "mean_from_the_stack_with_no_layer": 0.468}, "r2SCAN": {"vacuum_step_hafnia_less_silica_eV": -1.688, "slab_gap_eV": 4.133, "highest_filled_state_shares": {"O": 0.95, "Si": 0.04, "Hf": 0.0, "Al": 0.01}, "lowest_empty_state_shares": {"O": 0.4, "Si": 0.0, "Hf": 0.59, "Al": 0.0}, "threshold_shift_V": 0.375, "largest_force_left_eV_per_angstrom": 0.087, "dopants": {"Al": {"effective_coordination_number": 3.92, "oxygen_bond_angstrom": 1.758, "share_of_its_oxygens_on_Si": 0.8, "share_of_its_oxygens_on_Hf": 0.4}}, "Si_O_Si_bridges": 41, "oxygens_on_one_Si": 13, "O_O_bonds": 0}, "structure_from_the_learned_potentials": {"cell_angstrom": [10.5, 10.5, 27.0], "elements": "O Si O Si O O O Si Si Si Si O O O O O O O Si O O O O O O O O Si Si O O O Si Si Si Si O O O O O Si O Si Si O O Si O O O Si Si Si O O Si O O O O O O O O O O Si Si O O Si O O O O Hf O Hf O Hf O O O O O O O Hf O O O O Hf O Hf Hf Hf Hf Hf O O O O O O O O Hf Hf O O O O O O O O Hf Hf O O Hf O Hf O O Hf O Hf O Hf O O Hf O Hf O Hf Hf O Hf O O O Al O Al Al O O Al O O", "tags": "1110001101110111100011001101110100101100111100011110000000010000010000011221121111111212211212212211222212111121112221121222222221121121221211221111111111", "positions_angstrom": [[6.278, 6.541, 13.895], [2.859, 1.126, 12.099], [6.877, 2.316, 10.15], [8.991, 2.382, 6.157], [5.299, 9.043, 7.057], [9.316, 6.219, 5.072], [1.942, 10.376, 12.27], [10.115, 10.28, 10.292], [4.609, 7.704, 7.64], [3.071, 3.867, 11.261], [6.131, 2.776, 11.599], [1.155, 0.087, 9.828], [9.418, 9.768, 7.419], [2.011, 2.677, 12.026], [6.876, 5.589, 9.346], [2.95, 5.147, 12.189], [4.271, 5.29, 9.334], [3.86, 3.095, 7.945], [1.38, 1.75, 6.516], [6.755, 5.609, 5.064], [4.566, 3.246, 11.273], [4.942, 7.677, 9.225], [10.026, 8.776, 5.07], [5.055, 3.831, 5.805], [6.661, 4.144, 12.349], [8.979, 0.775, 9.589], [8.08, 2.36, 7.511], [5.484, 6.249, 9.823], [0.488, 3.044, 12.857], [8.289, 6.012, 12.108], [10.437, 7.407, 7.269], [6.285, 1.653, 12.756], [5.292, 5.45, 5.738], [2.692, 6.386, 6.088], [2.521, 0.723, 9.219], [8.342, 5.941, 8.697], [5.661, 6.434, 11.422], [9.445, 5.426, 9.765], [0.071, 2.704, 6.43], [8.96, 0.892, 5.453], [2.287, 3.981, 9.808], [2.298, 8.235, 14.478], [9.934, 3.741, 11.812], [9.62, 5.348, 11.408], [9.948, 10.167, 5.921], [8.339, 5.241, 7.256], [8.464, 3.611, 5.238], [7.647, 1.46, 8.91], [9.816, 10.194, 11.859], [0.368, 6.185, 11.932], [3.804, 1.214, 13.362], [4.161, 2.634, 6.423], [5.199, 0.071, 7.572], [8.218, 5.172, 5.637], [0.951, 0.298, 5.918], [2.693, 2.35, 5.751], [10.4, 7.28, 5.638], [2.547, 5.174, 7.182], [3.906, 0.121, 8.55], [10.07, 8.743, 9.735], [8.208, 7.57, 8.538], [5.4, 6.366, 7.104], [3.919, 6.022, 5.054], [6.625, 0.3, 8.279], [1.715, 1.569, 8.08], [3.319, 1.216, 10.552], [4.995, 1.237, 6.445], [9.597, 8.398, 8.269], [3.162, 4.442, 8.509], [3.12, 7.67, 6.982], [1.366, 6.71, 5.237], [6.723, 5.763, 12.473], [5.284, 4.485, 16.346], [1.77, 9.737, 21.941], [1.771, 6.239, 21.946], [0.01, 4.504, 16.366], [3.887, 4.527, 17.781], [1.768, 2.736, 21.942], [6.684, 9.747, 16.45], [1.623, 6.736, 14.438], [3.911, 1.031, 17.684], [2.485, 4.469, 16.295], [2.794, 2.738, 18.06], [5.326, 6.306, 18.223], [5.958, 9.679, 14.417], [4.175, 4.489, 19.932], [1.131, 9.416, 14.457], [9.425, 4.495, 19.931], [2.921, 7.988, 21.517], [7.707, 7.979, 16.255], [0.042, 9.785, 18.304], [9.428, 7.987, 19.933], [3.656, 8.248, 13.652], [2.918, 0.987, 21.514], [6.696, 0.99, 20.129], [1.218, 6.148, 16.562], [0.335, 9.737, 20.412], [5.586, 6.239, 20.416], [3.946, 8.033, 17.756], [9.148, 7.975, 17.826], [9.422, 0.994, 19.929], [1.45, 4.489, 20.127], [9.461, 9.741, 21.88], [9.459, 2.741, 21.882], [8.013, 6.219, 18.028], [9.463, 6.239, 21.888], [7.687, 1.022, 16.273], [0.115, 7.971, 16.478], [1.235, 9.87, 16.66], [9.147, 4.489, 17.831], [6.7, 4.49, 20.126], [0.047, 6.187, 18.291], [0.082, 2.757, 18.264], [5.183, 7.755, 16.076], [4.171, 0.988, 19.932], [7.022, 6.238, 21.945], [4.212, 9.74, 21.89], [2.801, 9.778, 18.061], [6.591, 2.798, 16.643], [8.167, 0.989, 21.514], [5.332, 9.78, 17.996], [4.212, 6.236, 21.885], [8.171, 7.988, 21.516], [1.455, 7.988, 20.126], [2.918, 4.486, 21.516], [7.019, 2.741, 21.943], [6.702, 7.987, 20.128], [5.582, 2.74, 20.416], [7.021, 9.737, 21.943], [9.129, 1.0, 17.831], [2.468, 1.039, 16.243], [5.583, 9.738, 20.417], [8.021, 2.752, 18.105], [8.063, 9.736, 18.016], [0.332, 2.739, 20.413], [7.76, 4.456, 16.213], [8.169, 4.489, 21.515], [1.446, 0.988, 20.125], [1.311, 2.769, 16.619], [0.334, 6.24, 20.416], [5.32, 2.661, 18.225], [6.601, 6.167, 16.548], [4.177, 7.994, 19.935], [4.209, 2.738, 21.884], [2.776, 6.358, 17.901], [5.347, 0.849, 14.016], [2.635, 8.299, 16.096], [0.463, 10.48, 13.112], [5.277, 8.012, 14.264], [0.16, 1.658, 13.562], [10.492, 1.025, 16.36], [1.529, 5.617, 13.071], [5.224, 1.297, 15.876], [0.974, 4.155, 13.892]]}, "structure_after_r2SCAN": {"cell_angstrom": [10.5, 10.5, 27.0], "elements": "O Si O Si O O O Si Si Si Si O O O O O O O Si O O O O O O O O Si Si O O O Si Si Si Si O O O O O Si O Si Si O O Si O O O Si Si Si O O Si O O O O O O O O O O Si Si O O Si O O O O Hf O Hf O Hf O O O O O O O Hf O O O O Hf O Hf Hf Hf Hf Hf O O O O O O O O Hf Hf O O O O O O O O Hf Hf O O Hf O Hf O O Hf O Hf O Hf O O Hf O Hf O Hf Hf O Hf O O O Al O Al Al O O Al O O", "tags": "1110001101110111100011001101110100101100111100011110000000010000010000011221121111111212211212212211222212111121112221121222222221121121221211221111111111", "positions_angstrom": [[6.383, 6.633, 13.82], [2.896, 1.218, 12.015], [6.917, 2.384, 10.068], [8.991, 2.382, 6.157], [5.299, 9.043, 7.057], [9.316, 6.219, 5.072], [1.956, 10.492, 12.17], [10.124, 10.287, 10.242], [4.609, 7.704, 7.64], [3.148, 3.933, 11.209], [6.204, 2.859, 11.505], [1.176, 0.035, 9.779], [9.418, 9.768, 7.419], [2.08, 2.765, 11.994], [6.885, 5.58, 9.356], [3.058, 5.218, 12.129], [4.285, 5.28, 9.343], [3.86, 3.095, 7.945], [1.38, 1.75, 6.516], [6.755, 5.609, 5.064], [4.631, 3.295, 11.213], [4.936, 7.678, 9.221], [10.026, 8.776, 5.07], [5.055, 3.831, 5.805], [6.727, 4.226, 12.264], [8.992, 0.782, 9.548], [8.08, 2.36, 7.511], [5.492, 6.259, 9.808], [0.539, 3.131, 12.758], [8.373, 6.092, 12.043], [10.437, 7.407, 7.269], [6.408, 1.745, 12.648], [5.292, 5.45, 5.738], [2.692, 6.386, 6.088], [2.523, 0.721, 9.191], [8.342, 5.941, 8.697], [5.71, 6.511, 11.397], [9.489, 5.439, 9.706], [0.071, 2.704, 6.43], [8.96, 0.892, 5.453], [2.28, 4.017, 9.804], [2.383, 8.376, 14.259], [9.97, 3.809, 11.732], [9.687, 5.409, 11.331], [9.948, 10.167, 5.921], [8.339, 5.241, 7.256], [8.464, 3.611, 5.238], [7.658, 1.463, 8.875], [9.815, 10.237, 11.807], [0.461, 6.232, 11.802], [3.891, 1.28, 13.228], [4.161, 2.634, 6.423], [5.199, 0.071, 7.572], [8.218, 5.172, 5.637], [0.951, 0.298, 5.918], [2.693, 2.35, 5.751], [10.4, 7.28, 5.638], [2.547, 5.174, 7.182], [3.906, 0.121, 8.55], [10.059, 8.736, 9.736], [8.208, 7.57, 8.538], [5.4, 6.366, 7.104], [3.919, 6.022, 5.054], [6.625, 0.3, 8.279], [1.715, 1.569, 8.08], [3.313, 1.328, 10.467], [4.995, 1.237, 6.445], [9.597, 8.398, 8.269], [3.162, 4.442, 8.509], [3.12, 7.67, 6.982], [1.366, 6.71, 5.237], [6.809, 5.837, 12.4], [5.365, 4.652, 16.062], [1.835, 9.934, 21.657], [1.836, 6.436, 21.661], [0.089, 4.712, 16.115], [3.976, 4.717, 17.499], [1.833, 2.934, 21.658], [6.768, 9.927, 16.213], [1.704, 6.884, 14.242], [3.983, 1.214, 17.428], [2.571, 4.672, 16.034], [2.869, 2.931, 17.778], [5.402, 6.482, 17.94], [6.067, 9.785, 14.165], [4.24, 4.687, 19.648], [1.193, 9.528, 14.285], [9.489, 4.692, 19.646], [2.986, 8.185, 21.233], [7.797, 8.172, 15.977], [0.105, 9.977, 18.034], [9.493, 8.184, 19.648], [3.738, 8.366, 13.427], [2.982, 1.185, 21.23], [6.761, 1.187, 19.844], [1.302, 6.339, 16.347], [0.4, 9.934, 20.128], [5.65, 6.436, 20.132], [4.035, 8.211, 17.506], [9.212, 8.157, 17.546], [9.486, 1.191, 19.645], [1.515, 4.687, 19.843], [9.526, 9.938, 21.596], [9.524, 2.939, 21.597], [8.083, 6.399, 17.73], [9.528, 6.436, 21.603], [7.787, 1.197, 15.986], [0.204, 8.152, 16.242], [1.332, 10.051, 16.426], [9.213, 4.676, 17.548], [6.765, 4.688, 19.842], [0.103, 6.378, 18.033], [0.149, 2.946, 17.978], [5.264, 7.946, 15.838], [4.236, 1.186, 19.647], [7.087, 6.436, 21.66], [4.277, 9.937, 21.605], [2.878, 9.965, 17.814], [6.682, 2.972, 16.365], [8.232, 1.187, 21.229], [5.412, 9.954, 17.76], [4.277, 6.434, 21.601], [8.236, 8.185, 21.232], [1.52, 8.186, 19.842], [2.982, 4.684, 21.232], [7.084, 2.938, 21.659], [6.767, 8.185, 19.843], [5.646, 2.937, 20.131], [7.086, 9.935, 21.658], [9.211, 1.188, 17.545], [2.557, 1.226, 15.979], [5.648, 9.935, 20.132], [8.086, 2.938, 17.82], [8.133, 9.926, 17.752], [0.397, 2.937, 20.128], [7.844, 4.624, 15.918], [8.234, 4.687, 21.231], [1.511, 1.186, 19.841], [1.397, 2.966, 16.34], [0.399, 6.437, 20.132], [5.398, 2.85, 17.941], [6.684, 6.339, 16.237], [4.242, 8.192, 19.65], [4.274, 2.936, 21.6], [2.852, 6.545, 17.665], [5.442, 0.934, 13.838], [2.736, 8.473, 15.863], [0.475, 10.588, 13.009], [5.362, 8.148, 14.042], [0.18, 1.758, 13.446], [10.586, 1.196, 16.1], [1.618, 5.699, 12.954], [5.322, 1.384, 15.661], [1.042, 4.243, 13.782]]}, "run_times": ["melt and quench of 2 cells with the learned potential PET-MAD, 64 runs (154 atoms): 1,910 to 7,190 s each on 4 vCPUs (AMD EPYC, Intel Xeon).", "r²SCAN relaxation, 128 runs (154 atoms): 103 to 840 s each on 16 vCPUs (AMD EPYC, Intel Xeon).", "HSE06 single point, 4 runs (154 atoms): 361 to 595 s each on 16 vCPUs (AMD EPYC)."]}